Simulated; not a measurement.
{"film": "amorphous In₂O₃", "defect": "two added H, from a split H₂", "method": "Plane-wave PAW DFT in VASP 6.6.1, with the potentials In_d, Ga_d_GW, Zn, O and H, at 450 eV, in a periodic amorphous cell of about 72 metal atoms, made self-consistent at the one k-point (¼, ¼, ¼). Each run begins with a rough one in PBEsol, which in a charged cell gives a BRMIX warning, as it starts from neutral atoms. Every run is a single point at a structure that r²SCAN relaxed in our DFT code, in a cell that a learned potential had quenched. A defect's structure is a minimum from a search about one site. It needn't be the lowest there, nor its charge the stable one. The cell has one defect for about 100 O, and a uniform background cancels any charge. Its O are matched to the perfect film's by the least movement, which also names any vacant site, and a distance from the defect is from the nearest of that site and its H. r²SCAN and LAK are meta-GGAs, and HSE06 is a screened hybrid. A quadrupole coupling, as NMR sees it, is C_Q = eQV_zz/h, where V_zz is the largest principal value in size of the electric field gradient at the nucleus, with the atoms at rest and no spin. η is that tensor's asymmetry, from 0 to 1, and near 1 the sign of C_Q means little. Q is 2.85783 for ²H, −25.58 for ¹⁷O, 772 for ¹¹⁵In, 107 for ⁷¹Ga and 122 for ⁶⁷Zn, in mb (Pyykkö, Mol. Phys. 116, 1328, 2018), the last good to 8%. The cores are frozen, so their polarisation is left out. The atoms described are any H, any hydroxyl's O, the nearest metal to any H on metal and, where electrons are trapped, the nearby metal or pair of metals whose spheres gain most s electrons in r²SCAN. Beside an H, those must also match the metals that hold the electrons in our DFT code. If that leaves no O or no metal, the most changed one is added, which is that within 4 Å whose 1s level the defect moves most, up or down. In, Ga and Zn count as bonded to O within 2.65, 2.35 and 2.5 Å, and to H within 2.45, 2.2 and 2.25, and H to O within 1.3.", "film's_making": "The film is modelled by 7 cubic, periodic and stoichiometric cells of 180 atoms, with no surface and no hydrogen of their own. A learned potential cooled each from a melt, at 30 K/ps from 1,900 to 700 K, at no pressure. Most compositions were cooled more slowly, but those like this one then tend to crystallise. 5 more of this film's cells were dropped for beginning to crystallise. r²SCAN relaxed the cells to zero pressure, though a cube keeps a shear stress of about 1 GPa, and aged them: it put a vacancy (neutral, and +2) or a proton at each O, or a hydride beside each metal atom, relaxed, undid that and relaxed again, and kept any form that was over 0.04 eV lower with no O–O or metal–metal bond. A wider search can still find lower ones. A sputtered or ALD film isn't made so, and its structure may differ.", "known_errors": "Against PySCF's r²SCAN with all electrons in 11 small molecules, the gradients at In, Ga and Zn were on average 10 to 12% too small with the usual potentials, and 2 to 4% with semicore ones, which free the next s and p shells. With either they were about 4% too small at O, and 3% too large at H. In four cells of amorphous InGaZnO₄, semicore potentials raised In's by 10%, Ga's by 9% and Zn's by 4%. No value here is corrected for that. In five defects' cells with the usual potentials, a cutoff of 600 eV or four k-points moved an element's in r²SCAN by under 1% on average. No larger cell was tried, and no second code has repeated a film.", "lab_check": "Against seven measured couplings of Zn, Ga and O in crystalline oxides and hydroxides, r²SCAN's median miss was 20%, which misses our bar of 15%, LAK's 20% and HSE06's 18%. r²SCAN's were 20 to 26% too small at three Ga, 43% at the one Zn, and up to 17% too large at three O. With semicore potentials, which we tried afterwards, its median miss was 18%. We found none at In or H, or in a film.", "series": "Quadrupole couplings: split H₂ molecules in amorphous In₂O₃", "cell": {"name": "cell 3, site 151", "atoms_with_no_defect": "In72 O108", "side_Å": 13.46, "film's_density_g/cm³": 6.77}, "charge": "0", "hydrogen_is": "one H on metal and a hydroxyl", "atoms_within_4_Å_of_the_defect_or_described_below,_by_their_numbers_in_this_cell,_xyz_in_Å": "H 180: 0.00 0.00 0.00; H 181: -1.32 -0.87 -0.29; O 137: 0.55 0.66 0.48; In 47: -3.05 -0.43 0.31; In 46: -1.31 -2.92 0.26; O 88: -3.25 -2.41 -0.52; O 128: 0.54 -2.27 1.01; O 106: 0.20 1.50 -2.08; In 30: 1.77 -0.52 1.81; In 6: -0.80 2.35 0.75; O 138: -2.59 -1.47 2.15; O 83: 0.88 -1.98 -1.88; O 175: -1.71 -0.75 -3.19; O 151: -2.67 1.66 0.47; In 69: 0.53 -0.30 -3.02; In 49: 1.94 2.16 -1.16; In 15: -2.81 -2.52 -2.64; O 99: -1.26 -3.76 -1.77; O 93: -4.24 0.22 -1.44; O 114: 0.87 3.38 0.11; O 117: 0.49 0.12 3.48; O 126: 3.21 -1.53 0.62; In 19: 2.02 -2.98 -0.44; O 78: 2.78 1.31 2.28; O 155: 3.65 0.97 -1.15", "about_this_form": ["The film doesn't go back once this defect is undone, so its changes include a lasting rearrangement."], "nuclei": [{"nucleus": "²H of atom 180", "is": "a hydroxyl's H", "neighbours_(and_how_many_O_each_metal_has)": "nearest O at 0.978 and 2.55 Å; its O has In at 2.16 Å (6 O), In at 2.19 Å (5 O), In at 2.63 Å (6 O); H at 1.60 Å", "C_Q_MHz": {"r²SCAN": 0.26, "LAK": 0.258, "HSE06": 0.262}, "η": {"r²SCAN": 0.05, "LAK": 0.05, "HSE06": 0.05}}, {"nucleus": "²H of atom 181", "is": "an H on metal", "neighbours_(and_how_many_O_each_metal_has)": "In at 1.89 Å (5 O), In at 2.13 Å (4 O); nearest O at 2.49 and 2.53 Å; H at 1.60 Å", "C_Q_MHz": {"r²SCAN": -0.029, "LAK": -0.031, "HSE06": -0.03}, "η": {"r²SCAN": 0.95, "LAK": 0.93, "HSE06": 0.94}}, {"nucleus": "¹⁷O of atom 137", "is": "a hydroxyl's O", "neighbours_(and_how_many_O_each_metal_has)": "In at 2.16 Å (6 O), In at 2.19 Å (5 O), In at 2.63 Å (6 O); H at 0.978 Å", "from_the_defect_Å": 0.98, "in_the_perfect_film": "In at 2.10 Å (5 O), In at 2.13 Å (6 O), In at 2.16 Å (5 O)", "moved_from_there_Å": 0.25, "in_the_perfect_film_in_r²SCAN": {"C_Q_MHz": 3.99, "η": 0.54}, "C_Q_MHz": {"r²SCAN": -5.24, "LAK": -5.49, "HSE06": -5.24}, "η": {"r²SCAN": 0.94, "LAK": 0.84, "HSE06": 0.98}}, {"nucleus": "¹¹⁵In of atom 47", "is": "the nearest metal to an H on metal", "neighbours": "O at 2.13, 2.16, 2.16, 2.21 and 2.22 Å; H at 1.89 Å; nearest metal In at 3.01 Å", "from_the_defect_Å": 1.89, "in_the_perfect_film": "O at 2.06, 2.08, 2.08, 2.17 and 2.22 Å; nearest metal In at 3.00 Å", "moved_from_there_Å": 0.18, "in_the_perfect_film_in_r²SCAN": {"C_Q_MHz": 328, "η": 0.43}, "C_Q_MHz": {"r²SCAN": -139, "LAK": -139, "HSE06": -149}, "η": {"r²SCAN": 0.31, "LAK": 0.33, "HSE06": 0.3}}], "other_atoms_within_4_Å": {"columns": "the atom (and its neighbours), its distance from the defect in Å, C_Q in MHz in the perfect film in r²SCAN, the same here in r²SCAN, LAK and HSE06, and η here in r²SCAN", "rows": ["In 46 (4 O and 1 H, was 5 O) 2.13 299 267 264 283 0.99", "O 88 (In4) 2.49 -1.47 -0.86 -0.90 -0.88 0.67", "O 128 (In4) 2.55 2.86 2.17 2.07 2.19 0.92", "O 106 (In3, was In4) 2.57 1.77 3.42 3.13 3.61 0.45", "In 30 (6 O) 2.58 165 -147 -144 -155 0.38", "In 6 (5 O) 2.60 307 -324 -323 -345 0.60", "O 138 (In3) 2.81 4.24 2.70 2.49 2.90 0.22", "O 83 (In3) 2.87 5.66 5.32 4.98 5.57 0.45", "O 175 (In4) 2.93 2.87 2.92 2.73 3.07 0.50", "O 151 (In3) 2.96 5.12 -4.73 -4.33 -5.07 0.97", "In 69 (6 O) 3.08 -237 -220 -218 -233 0.49", "In 49 (6 O, was 5 O) 3.13 -230 254 252 265 0.77", "In 15 (6 O) 3.24 152 147 146 153 0.92", "O 99 (In4) 3.25 -2.50 -2.15 -2.09 -2.23 0.45", "O 93 (In4) 3.32 1.60 1.76 1.69 1.87 0.97", "O 114 (In3) 3.49 1.33 1.76 1.62 1.89 0.78", "O 117 (In4) 3.52 -2.50 -3.14 -2.98 -3.26 0.13", "O 126 (In3) 3.61 2.54 2.55 2.43 2.62 0.35", "In 19 (6 O) 3.62 -122 -111 -109 -117 0.84", "O 78 (In3) 3.83 1.69 2.89 2.54 3.21 0.39", "O 155 (In3, was In4) 3.94 -3.22 5.11 4.65 5.42 0.59"]}, "run_times": ["r²SCAN ground state, with core levels and field gradients, in VASP, 2 runs (180 to 182 atoms): 461 to 647 s each on 16 vCPUs (AMD EPYC, Intel Xeon).", "LAK ground state, with core levels and field gradients, in VASP (182 atoms): 978 s on 16 vCPUs (AMD EPYC).", "HSE06 ground state, with core levels and field gradients, in VASP (182 atoms): 3,175 s on 16 vCPUs (AMD EPYC)."]}